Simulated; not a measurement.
{"formula": "LaFeSi", "space_group": "Pnma", "property": "Bader charges", "method": {"name": "r²SCAN, with Bader's analysis of the density", "program": "our DFT code", "known_error": "In our tests on over 100 crystals, our DFT code's and VASP's mean charges of an element differed by 0.01 e in the median, and by about 0.3 e at most, in perchlorates, where our DFT code's match a calculation with all the electrons."}, "notes": ["A Bader charge is not an oxidation state: in a salt it's usually smaller, and in an alloy it also counts how the atoms share the space.", "Our own script averages the atoms' charges, and gives any maximum of the density on a bond between two like atoms of a non-metal or metalloid to those atoms.", "Electrons between the atoms, as in an electride, count as an atom's unless the density has a maximum there.", "The remaining notes are on the crystal's structure and ground state.", "r²SCAN puts the magnetic metals Cr, Fe and Co too low in energy beside many of their compounds, so one that has been made can seem unstable, most of all where that element is among its competing phases.", "r²SCAN can give a metal moments that are too large, or that the real one lacks, and can choose the wrong order."], "caution": "The crystal's structure or ground state is in some doubt; see the notes after the results.", "values": {"mean_charges_e": {"La": 1.2, "Fe": -0.14, "Si": -1.06}, "mean_basin_volumes_Å3": {"La": 21.5, "Fe": 15.4, "Si": 21.9}}, "structure": {"cell": {"a": 7.548, "b": 4.495, "c": 6.92}, "sites": [["La", "4c", 0.0228, 0.25, 0.1785], ["Fe", "4c", 0.3533, 0.25, 0.9271], ["Si", "4c", 0.1836, 0.25, 0.6079]], "relaxed_in": "r²SCAN", "starting_structure": "a guess, made by putting other elements into a known structure and scaling its cell"}, "ground_state": {"method": "r²SCAN", "program": "our DFT code", "energy_above_hull_meV_per_atom": 152, "magnetic_order": "antiferromagnetic"}, "notes_on_the_results": {"notes": ["The remaining notes are on the crystal's structure and ground state.", "Another structure of this formula, one from the Materials Project in space group P4/nmm, lies 87 meV per atom below the crystal.", "In its magnetic order, a distortion shifts atoms by up to 0.01 Å, which is averaged out in the structure that is given."]}, "run_times": {"this_property": ["Our DFT code, r²SCAN single point with Bader charges (24 atoms, 192 k-points, spin-polarised): 3.3 min on 16 vCPUs (Intel Xeon)."]}}